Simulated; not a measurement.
{"formula": "Cu6GeMoS8", "space_group": "P6_3mc", "property": "spin–orbit splittings at the band edges", "method": {"name": "r²SCAN with spin–orbit coupling", "program": "dft", "known_error": "In our tests on 11 semiconductors with no atom heavier than tellurium, r²SCAN's split-off energies were typically 5% under the measured ones (in Carrier and Wei, arXiv:cond-mat/0403409), while its gaps are usually too narrow, and its spin splittings have had only one test against measurement (Sakano et al., arXiv:1205.3005)."}, "notes": ["The bands, and so the gap, were made self-consistent with spin–orbit coupling, with no atom moved.", "Coordinates of k are in the reciprocal axes of the conventional cell.", "The remaining notes are on the crystal's structure and ground state.", "r²SCAN puts Cu's and Ag's filled d levels too high, so such a compound's gap is typically 0.6 to 1.1 eV too narrow, and can close."], "caution": "Some of these results are doubtful; see the notes after them.", "structure": {"cell": {"a": 7.507, "c": 12.339}, "sites": [["Cu", "6c", 0.1621, 0.8379, 0], ["Cu", "6c", 0.4975, 0.5025, 0.2497], ["Ge", "2a", 0, 0, 0.2476], ["Mo", "2b", "1/3", "2/3", 0.8767], ["S", "2a", 0, 0, 0.4295], ["S", "2b", "1/3", "2/3", 0.6942], ["S", "6c", 0.1641, 0.8359, 0.1856], ["S", "6c", 0.497, 0.503, 0.9367]], "relaxed_in": "r²SCAN", "starting_structure": "a guess, made by putting other elements into another crystal's structure, and relaxing or resizing it with learned potentials"}, "values": {"r²SCAN_gap_without_the_coupling_eV": 1.06, "r²SCAN_gap_with_the_coupling_eV": 1.02, "valence_top_at": "Γ", "conduction_bottom_at": "near k = (0.38, 0, 0)", "valence_spin_splitting_meV": 0, "valence_spin_splitting_coefficient_α_eV_Å": 0.06, "conduction_spin_splitting_meV": 8}, "ground_state": {"method": "r²SCAN", "program": "dft", "energy_above_hull_meV_per_atom": 0, "magnetic_order": "none"}, "notes_on_the_results": {"notes": ["r²SCAN's gap with the coupling, 1.02 eV, is well under HSE06's with spin–orbit coupling, 1.76, which can make the spin splittings many times too large.", "Without the coupling, the valence edge at Γ has three levels within 9.8 meV. With it, the second pair of levels there lies 49 meV lower than the first, and the third 59 meV lower. The closest fit to one threefold level has a split-off energy of 53 meV, with the reverse of the coupling's sign in p orbitals. That doesn't count as a value, since without the coupling another level lies only 104 meV beyond them, and may be among those pairs.", "Without the coupling, the conduction edge isn't a threefold level that lies clear of the other bands, so it gets no split-off energy.", "Spins at the valence edge: the band's two branches lie within 1 meV of each other. Near Γ they part by 2αk, with a linear coefficient α of 0.06 eV Å across [0 0 1] and next to nothing along it. The spins circle round the point at right angles to k, in Rashba's pattern. Their component along any one axis makes up at most 50% of their squared length, with each direction of k weighted by its splitting squared. Rashba's pattern makes up 100% of the spins' squared length, with the same weights.", "Spins at the conduction edge: the band's two branches lie 7.6 meV apart. The edge lies 0.121 Å⁻¹ from M, where time reversal makes them meet, and 15 meV lower than the band there. That is more than the splitting, so the edge has been moved by something else, and no linear coefficient describes it. Close to M the band's branches part by 2αk, with α of 0.23 eV Å along [2 1 0], 0.07 along [0 1 0], and next to nothing at right angles to both, which doesn't count as the edge's."]}, "run_times": {"this_property": ["r²SCAN+SOC single point with band energies (32 atoms, 18 k-points, with a search for the band edges over many further k-points): 2.6 min on 16 vCPUs (AMD EPYC)."]}}